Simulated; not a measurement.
{"formula": "V6Ga7", "space_group": "Cm", "property": "plasma frequency and Fermi velocity", "method": {"name": "r²SCAN", "program": "The DFT code and BoltzTraP2 26.3.1", "known_error": "In our tests on 28 metals, its plasma frequencies missed the measured ones by 13% in the median and were mostly too high, most of all in the magnets Fe and FeSn, at 1.7 and 2.6 times the measured."}, "notes": ["BoltzTraP2 interpolated the bands from 446 irreducible k-points. The sums over the Fermi surface are at 300 K, without spin–orbit coupling. The plasma frequency is Drude's, unscreened. All electrons are taken to have one mean free path λ, which isn't calculated. Correlations that make electrons heavier are left out.", "These are the figures of the magnetic order that is given, and can change much with that order.", "The remaining notes are on the crystal's structure and ground state.", "r²SCAN can give a metal moments that are too large, or that the real one lacks, and can choose the wrong order."], "structure": {"cell": {"a": 9.154, "b": 12.812, "c": 7.819, "beta": 124.35}, "sites": [["V", "2a", 0, 0, 0], ["V", "2a", 0.0088, 0, 0.6618], ["V", "2a", 0.3268, 0, 0.6857], ["V", "2a", 0.4458, 0, 0.4361], ["V", "2a", 0.6479, 0, 0.3084], ["V", "2a", 0.66, 0, 0.8582], ["V", "4b", 0.2541, 0.3934, 0.6447], ["V", "4b", 0.3355, 0.3292, 0.0099], ["V", "4b", 0.4857, 0.1702, 0.647], ["Ga", "2a", 0.303, 0, 0.0274], ["Ga", "2a", 0.9226, 0, 0.2695], ["Ga", "4b", 0.0388, 0.3646, 0.0057], ["Ga", "4b", 0.0875, 0.1743, 0.9225], ["Ga", "4b", 0.1753, 0.1264, 0.322], ["Ga", "4b", 0.2088, 0.1868, 0.683], ["Ga", "4b", 0.3394, 0.33, 0.3923], ["Ga", "4b", 0.4767, 0.1813, 0.2917]], "relaxed_in": "r²SCAN", "starting_structure": "a calculated one from the Materials Project"}, "values": {"plasma_frequency_eV": 1.18, "rms_fermi_velocity_1e5_m_per_s": 1.27, "resistivity_times_mean_free_path_1e-16_ohm_m2": 50.4, "lowest_plasma_frequency_eV": 0.94, "highest_plasma_frequency_eV": 1.53, "resistivity_times_mean_free_path_along_best_axis_1e-16_ohm_m2": 33.8, "resistivity_times_mean_free_path_along_worst_axis_1e-16_ohm_m2": 70.5, "spin_polarisation_of_current_percent": 36}, "ground_state": {"method": "r²SCAN", "program": "dft", "energy_above_hull_meV_per_atom": 93, "magnetic_order": "ferrimagnetic"}, "notes_on_the_results": {"notes": ["The plasma frequency is 1.53 eV at 13° from the normal to the bc plane, 0.97 at 13° from c and 0.94 along b, with a root mean square of 1.18.", "The resistivity times λ is 33.8 × 10⁻¹⁶ Ω m² at 10° from the normal to the bc plane, 63.5 at 10° from c and 70.5 along b, with a harmonic mean of 50.4.", "The mean plasma frequency is 0.97 eV for the majority spin and 0.67 eV for the minority spin, which add in squares. In these sums the two spins have 0.20 and 0.28 states per eV and atom, with root-mean-square velocities of 1.61 and 0.94 × 10⁵ m/s. With one relaxation time, the current's spin polarisation is 36%, in favour of the majority spin."]}, "run_times": {"this_property": ["r²SCAN single point with band energies, 5 runs (26 atoms, 256 k-points, spin-polarised): from 1.8 min (bands at 63 k-points) to 15 min (bands at 320 k-points) on 16 vCPUs, summing to 39 min.", "BoltzTraP2, band interpolation and Boltzmann transport, 3 runs (26 atoms, 21 bands): from 5 s (63 irreducible k-points) to 12 s (446 irreducible k-points) on 4 vCPUs (AMD EPYC), summing to 22 s.", "Together these used 10 vCPU-hours."]}}